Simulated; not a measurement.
{"material": "amorphous Be₀.₇B₀.₃O₀.₈₄N₀.₂₁ on GaN", "family": "amorphous insulators on GaN and silicon carbide", "design": {"channel": "GaN", "host": "Be", "guest": "B", "share": 0.3, "nitrogen": 0.2}, "what": "one periodic stack of amorphous Be₀.₇B₀.₃O₀.₈₄N₀.₂₁ and GaN(0001), with two interfaces", "formula": "Be54Ga120B23H18N137O72", "method": "Quenched from the melt with the learned potential PET-MAD, and partly relaxed in r²SCAN with the channel's inner planes held. The barriers use this stack's line-up, HSE06 edges for the channel, and dielectric-dependent PBE0 edges for the vibrating glass. The channel is two mirrored halves, whose backs are capped with hydrogen and face each other across a gap.", "check_against_measurements": {"summary": "Barriers for holes were compared with 18 photoemission values from three groups, mostly of simple oxides on GaN. A change of insulator within one group's values was 0.63 eV off, against 1.03 eV for predicting no change, but among the metal oxides alone it was hardly better than predicting no change. Barriers for electrons failed the same check (1.6 eV off, no better than no change), and oxynitrides, the interface's own dipole and the other properties are unchecked.", "properties": {"barrier for holes": {"bar": "missed, with an error in a change of 0.63 eV, where 0.5 was allowed and predicting no change gives 1.03", "least_change_taken_as_resolved": "0.65 eV"}}, "failed": {"barrier for electrons": "an error in a change of 1.63 eV, against a bar of 0.50 and 1.60 for predicting no change"}}, "known_limit": "Against 12 measured cases on GaN and SiC, ten of this method's conduction edges were within about 0.8 eV, as often high as low. MgO's was about 3 eV too low, and that of an oxide of Al and Ti 1.5 eV too high. So a change in the barrier for electrons between insulators was no better than predicting none.", "caveats": ["By our own rule, a cell is partly crystallised if its cations' strongest Bragg peak is over half a perfect crystal's. Glassy ones have 0.15 to 0.4 of it, and some lie between.", "The hybrid's gaps of these glasses can miss those of real films by about 2 eV either way. Silica's is 9.9 eV against a measured 8.9 (Afanas'ev and Stesmans, 2000), and MgO's barriers on GaN are 2.3 eV for holes and 0.1 for electrons, against a measured 1.2 and 2.8 (Supardan and colleagues, 2019)."], "quench_ps": 14.4, "partly_crystallised": false, "strongest_bragg_peak_of_the_cations": 0.134, "barriers_ev": {"electrons": 3.41, "holes": 0.907}, "r2scan_gap_at_one_k_point_ev": 1.313, "largest_force_left_ev_angstrom": 0.099, "structure_from_learned_potential": {"lattice_angstrom": [[9.567, 5.524, 0.0], [-9.567, 5.524, 0.0], [0.0, 0.0, 46.165]], "sites_fractional": [["Ga", 0.9991, 0.4989, 0.6057], ["Ga", 0.1591, 0.8227, 0.6066], ["Ga", 0.0041, 0.0007, 0.6061], ["Ga", 0.1635, 0.3278, 0.6081], ["Ga", 0.3261, 0.6524, 0.6133], ["Ga", 0.3317, 0.1673, 0.6093], ["Ga", 0.4973, 0.499, 0.6079], ["Ga", 0.6755, 0.8354, 0.6071], ["Ga", 0.5024, 0.0012, 0.6094], ["Ga", 0.6656, 0.3264, 0.6033], ["Ga", 0.8299, 0.6619, 0.6023], ["Ga", 0.8323, 0.1643, 0.6105], ["N", 0.1718, 0.664, 0.5943], ["N", 0.3301, 0.9958, 0.5966], ["N", 0.1698, 0.1675, 0.5927], ["N", 0.331, 0.4958, 0.5946], ["N", 0.4974, 0.8275, 0.5985], ["N", 0.4987, 0.3331, 0.5945], ["N", 0.661, 0.6635, 0.5928], ["N", 0.8382, 0.0036, 0.5934], ["N", 0.6648, 0.1584, 0.5926], ["N", 0.8323, 0.4965, 0.5907], ["N", 0.9983, 0.8305, 0.5925], ["N", 0.9983, 0.3306, 0.5942], ["Ga", 0.1682, 0.666, 0.5517], ["Ga", 0.3335, 0.0002, 0.5525], ["Ga", 0.1675, 0.1675, 0.5512], ["Ga", 0.3325, 0.4996, 0.5521], ["Ga", 0.4987, 0.832, 0.5532], ["Ga", 0.4991, 0.3336, 0.5515], ["Ga", 0.6649, 0.6662, 0.5507], ["Ga", 0.8344, 0.0016, 0.5515], ["Ga", 0.6671, 0.1646, 0.551], ["Ga", 0.8337, 0.4993, 0.5496], ["Ga", 0.0005, 0.834, 0.5505], ["Ga", 0.9993, 0.3318, 0.5519], ["N", 0.0, 0.5, 0.5376], ["N", 0.1667, 0.8333, 0.5376], ["N", 0.0, 0.0, 0.5376], ["N", 0.1667, 0.3333, 0.5376], ["N", 0.3333, 0.6667, 0.5376], ["N", 0.3333, 0.1667, 0.5376], ["N", 0.5, 0.5, 0.5376], ["N", 0.6667, 0.8333, 0.5376], ["N", 0.5, 0.0, 0.5376], ["N", 0.6667, 0.3333, 0.5376], ["N", 0.8333, 0.6667, 0.5376], ["N", 0.8333, 0.1667, 0.5376], ["Ga", 0.0, 0.5, 0.4952], ["Ga", 0.1667, 0.8333, 0.4952], ["Ga", 0.0, 0.0, 0.4952], ["Ga", 0.1667, 0.3333, 0.4952], ["Ga", 0.3333, 0.6667, 0.4952], ["Ga", 0.3333, 0.1667, 0.4952], ["Ga", 0.5, 0.5, 0.4952], ["Ga", 0.6667, 0.8333, 0.4952], ["Ga", 0.5, 0.0, 0.4952], ["Ga", 0.6667, 0.3333, 0.4952], ["Ga", 0.8333, 0.6667, 0.4952], ["Ga", 0.8333, 0.1667, 0.4952], ["N", 0.1667, 0.6667, 0.4814], ["N", 0.3333, 1.0, 0.4814], ["N", 0.1667, 0.1667, 0.4814], ["N", 0.3333, 0.5, 0.4814], ["N", 0.5, 0.8333, 0.4814], ["N", 0.5, 0.3333, 0.4814], ["N", 0.6667, 0.6667, 0.4814], ["N", 0.8333, 1.0, 0.4814], ["N", 0.6667, 0.1667, 0.4814], ["N", 0.8333, 0.5, 0.4814], ["N", 0.0, 0.8333, 0.4814], ["N", 1.0, 0.3333, 0.4814], ["Ga", 0.1667, 0.6667, 0.439], ["Ga", 0.3333, 1.0, 0.439], ["Ga", 0.1667, 0.1667, 0.439], ["Ga", 0.3333, 0.5, 0.439], ["Ga", 0.5, 0.8333, 0.439], ["Ga", 0.5, 0.3333, 0.439], ["Ga", 0.6667, 0.6667, 0.439], ["Ga", 0.8333, 1.0, 0.439], ["Ga", 0.6667, 0.1667, 0.439], ["Ga", 0.8333, 0.5, 0.439], ["Ga", 0.0, 0.8333, 0.439], ["Ga", 1.0, 0.3333, 0.439], ["N", 0.0, 0.5, 0.4251], ["N", 0.1667, 0.8333, 0.4251], ["N", 0.0, 0.0, 0.4251], ["N", 0.1667, 0.3333, 0.4251], ["N", 0.3333, 0.6667, 0.4251], ["N", 0.3333, 0.1667, 0.4251], ["N", 0.5, 0.5, 0.4251], ["N", 0.6667, 0.8333, 0.4251], ["N", 0.5, 0.0, 0.4251], ["N", 0.6667, 0.3333, 0.4251], ["N", 0.8333, 0.6667, 0.4251], ["N", 0.8333, 0.1667, 0.4251], ["Ga", 0.0, 0.5, 0.3827], ["Ga", 0.1667, 0.8333, 0.3827], ["Ga", 0.0, 0.0, 0.3827], ["Ga", 0.1667, 0.3333, 0.3827], ["Ga", 0.3333, 0.6667, 0.3827], ["Ga", 0.3333, 0.1667, 0.3827], ["Ga", 0.5, 0.5, 0.3827], ["Ga", 0.6667, 0.8333, 0.3827], ["Ga", 0.5, 0.0, 0.3827], ["Ga", 0.6667, 0.3333, 0.3827], ["Ga", 0.8333, 0.6667, 0.3827], ["Ga", 0.8333, 0.1667, 0.3827], ["N", 0.1667, 0.6667, 0.3689], ["N", 0.3333, 1.0, 0.3689], ["N", 0.1667, 0.1667, 0.3689], ["N", 0.3333, 0.5, 0.3689], ["N", 0.5, 0.8333, 0.3689], ["N", 0.5, 0.3333, 0.3689], ["N", 0.6667, 0.6667, 0.3689], ["N", 0.8333, 1.0, 0.3689], ["N", 0.6667, 0.1667, 0.3689], ["N", 0.8333, 0.5, 0.3689], ["N", 0.0, 0.8333, 0.3689], ["N", 1.0, 0.3333, 0.3689], ["H", 0.3333, 1.0, 0.3468], ["H", 0.1667, 0.1667, 0.3468], ["H", 0.3333, 0.5, 0.3468], ["H", 0.5, 0.8333, 0.3468], ["H", 0.6667, 0.6667, 0.3468], ["H", 0.6667, 0.1667, 0.3468], ["H", 0.8333, 0.5, 0.3468], ["H", 0.0, 0.8333, 0.3468], ["H", 1.0, 0.3333, 0.3468], ["Ga", 0.9975, 0.4984, 0.001], ["Ga", 0.1719, 0.8356, 0.0036], ["Ga", 0.0041, 0.0009, 0.9992], ["Ga", 0.166, 0.3435, 0.9948], ["Ga", 0.3376, 0.6763, 0.0024], ["Ga", 0.3347, 0.1662, 0.0078], ["Ga", 0.4976, 0.4952, 0.0002], ["Ga", 0.6762, 0.8315, 0.0003], ["Ga", 0.5108, 0.0083, 0.996], ["Ga", 0.6656, 0.3351, 0.0008], ["Ga", 0.8338, 0.6661, 0.0025], ["Ga", 0.8318, 0.1587, 0.0008], ["N", 0.1658, 0.6655, 0.015], ["N", 0.3429, 0.0031, 0.015], ["N", 0.1691, 0.1742, 0.0116], ["N", 0.3337, 0.5033, 0.0127], ["N", 0.5104, 0.8406, 0.0125], ["N", 0.499, 0.3329, 0.016], ["N", 0.6636, 0.6604, 0.0144], ["N", 0.8391, 0.9962, 0.0154], ["N", 0.6714, 0.1719, 0.0139], ["N", 0.833, 0.5001, 0.0148], ["N", 0.0023, 0.8351, 0.0143], ["N", 0.9992, 0.3306, 0.0129], ["Ga", 0.1661, 0.6657, 0.0571], ["Ga", 0.336, 0.9996, 0.0574], ["Ga", 0.1648, 0.1682, 0.056], ["Ga", 0.3328, 0.4994, 0.0555], ["Ga", 0.5025, 0.8357, 0.0556], ["Ga", 0.5017, 0.335, 0.0578], ["Ga", 0.6658, 0.666, 0.0566], ["Ga", 0.8338, 0.9994, 0.0568], ["Ga", 0.667, 0.167, 0.0558], ["Ga", 0.8333, 0.4996, 0.0568], ["Ga", 0.9998, 0.8341, 0.0566], ["Ga", 0.0, 0.3325, 0.0556], ["N", 0.0, 0.5, 0.0701], ["N", 0.1667, 0.8333, 0.0701], ["N", 0.0, 0.0, 0.0701], ["N", 0.1667, 0.3333, 0.0701], ["N", 0.3333, 0.6667, 0.0701], ["N", 0.3333, 0.1667, 0.0701], ["N", 0.5, 0.5, 0.0701], ["N", 0.6667, 0.8333, 0.0701], ["N", 0.5, 0.0, 0.0701], ["N", 0.6667, 0.3333, 0.0701], ["N", 0.8333, 0.6667, 0.0701], ["N", 0.8333, 0.1667, 0.0701], ["Ga", 0.0, 0.5, 0.1125], ["Ga", 0.1667, 0.8333, 0.1125], ["Ga", 0.0, 0.0, 0.1125], ["Ga", 0.1667, 0.3333, 0.1125], ["Ga", 0.3333, 0.6667, 0.1125], ["Ga", 0.3333, 0.1667, 0.1125], ["Ga", 0.5, 0.5, 0.1125], ["Ga", 0.6667, 0.8333, 0.1125], ["Ga", 0.5, 0.0, 0.1125], ["Ga", 0.6667, 0.3333, 0.1125], ["Ga", 0.8333, 0.6667, 0.1125], ["Ga", 0.8333, 0.1667, 0.1125], ["N", 0.1667, 0.6667, 0.1264], ["N", 0.3333, 1.0, 0.1264], ["N", 0.1667, 0.1667, 0.1264], ["N", 0.3333, 0.5, 0.1264], ["N", 0.5, 0.8333, 0.1264], ["N", 0.5, 0.3333, 0.1264], ["N", 0.6667, 0.6667, 0.1264], ["N", 0.8333, 1.0, 0.1264], ["N", 0.6667, 0.1667, 0.1264], ["N", 0.8333, 0.5, 0.1264], ["N", 0.0, 0.8333, 0.1264], ["N", 1.0, 0.3333, 0.1264], ["Ga", 0.1667, 0.6667, 0.1688], ["Ga", 0.3333, 1.0, 0.1688], ["Ga", 0.1667, 0.1667, 0.1688], ["Ga", 0.3333, 0.5, 0.1688], ["Ga", 0.5, 0.8333, 0.1688], ["Ga", 0.5, 0.3333, 0.1688], ["Ga", 0.6667, 0.6667, 0.1688], ["Ga", 0.8333, 1.0, 0.1688], ["Ga", 0.6667, 0.1667, 0.1688], ["Ga", 0.8333, 0.5, 0.1688], ["Ga", 0.0, 0.8333, 0.1688], ["Ga", 1.0, 0.3333, 0.1688], ["N", 0.0, 0.5, 0.1826], ["N", 0.1667, 0.8333, 0.1826], ["N", 0.0, 0.0, 0.1826], ["N", 0.1667, 0.3333, 0.1826], ["N", 0.3333, 0.6667, 0.1826], ["N", 0.3333, 0.1667, 0.1826], ["N", 0.5, 0.5, 0.1826], ["N", 0.6667, 0.8333, 0.1826], ["N", 0.5, 0.0, 0.1826], ["N", 0.6667, 0.3333, 0.1826], ["N", 0.8333, 0.6667, 0.1826], ["N", 0.8333, 0.1667, 0.1826], ["Ga", 0.0, 0.5, 0.225], ["Ga", 0.1667, 0.8333, 0.225], ["Ga", 0.0, 0.0, 0.225], ["Ga", 0.1667, 0.3333, 0.225], ["Ga", 0.3333, 0.6667, 0.225], ["Ga", 0.3333, 0.1667, 0.225], ["Ga", 0.5, 0.5, 0.225], ["Ga", 0.6667, 0.8333, 0.225], ["Ga", 0.5, 0.0, 0.225], ["Ga", 0.6667, 0.3333, 0.225], ["Ga", 0.8333, 0.6667, 0.225], ["Ga", 0.8333, 0.1667, 0.225], ["N", 0.1667, 0.6667, 0.2389], ["N", 0.3333, 1.0, 0.2389], ["N", 0.1667, 0.1667, 0.2389], ["N", 0.3333, 0.5, 0.2389], ["N", 0.5, 0.8333, 0.2389], ["N", 0.5, 0.3333, 0.2389], ["N", 0.6667, 0.6667, 0.2389], ["N", 0.8333, 1.0, 0.2389], ["N", 0.6667, 0.1667, 0.2389], ["N", 0.8333, 0.5, 0.2389], ["N", 0.0, 0.8333, 0.2389], ["N", 1.0, 0.3333, 0.2389], ["H", 0.3333, 1.0, 0.261], ["H", 0.1667, 0.1667, 0.261], ["H", 0.3333, 0.5, 0.261], ["H", 0.5, 0.8333, 0.261], ["H", 0.6667, 0.6667, 0.261], ["H", 0.6667, 0.1667, 0.261], ["H", 0.8333, 0.5, 0.261], ["H", 0.0, 0.8333, 0.261], ["H", 1.0, 0.3333, 0.261], ["O", 0.5297, 0.302, 0.7901], ["O", 0.1531, 0.9326, 0.9204], ["Be", 0.0111, 0.8948, 0.8533], ["Be", 0.3289, 0.7009, 0.6827], ["O", 0.1008, 0.7735, 0.647], ["Be", 0.1747, 0.409, 0.6716], ["O", 0.7784, 0.8852, 0.8185], ["Be", 0.0627, 0.7813, 0.7099], ["O", 0.7715, 0.3934, 0.9097], ["B", 0.3285, 0.7307, 0.9325], ["Be", 0.816, 0.4897, 0.6456], ["O", 0.3148, 0.3622, 0.7928], ["O", 0.7986, 0.0882, 0.9639], ["B", 0.3228, 0.6398, 0.7773], ["N", 0.4132, 0.1168, 0.7449], ["B", 0.6762, 0.6761, 0.7638], ["O", 0.9626, 0.427, 0.7361], ["N", 0.5528, 0.3532, 0.687], ["O", 0.3282, 0.194, 0.6489], ["O", 0.1644, 0.4304, 0.8361], ["O", 0.921, 0.7384, 0.7308], ["Be", 0.8545, 0.0547, 0.814], ["O", 0.8036, 0.6265, 0.642], ["O", 0.3442, 0.1679, 0.8272], ["Be", 0.3504, 0.2283, 0.909], ["O", 0.7549, 0.3838, 0.7694], ["N", 0.712, 0.9105, 0.6969], ["O", 0.4817, 0.4547, 0.9607], ["Be", 0.433, 0.211, 0.6732], ["B", 0.7818, 0.7885, 0.8433], ["Be", 0.4107, 0.3103, 0.8094], ["O", 0.6524, 0.6929, 0.8534], ["O", 0.6327, 0.3539, 0.9627], ["O", 0.8237, 0.9818, 0.9157], ["O", 0.3408, 0.1929, 0.877], ["Be", 0.219, 0.3012, 0.7657], ["B", 0.4219, 0.5884, 0.6651], ["N", 0.7709, 0.1678, 0.913], ["O", 0.5035, 0.3314, 0.9203], ["O", 0.3771, 0.598, 0.8649], ["Be", 0.1374, 0.7422, 0.7889], ["Be", 0.8858, 0.288, 0.7115], ["O", 0.5838, 0.5987, 0.7838], ["Be", 0.81, 0.8585, 0.8978], ["O", 0.8804, 0.5497, 0.8648], ["O", 0.0583, 0.896, 0.6912], ["Be", 0.3421, 0.8941, 0.785], ["O", 0.3922, 0.0601, 0.6883], ["Be", 0.8446, 0.9845, 0.9505], ["Be", 0.9336, 0.3368, 0.6601], ["N", 0.9899, 0.41, 0.9062], ["N", 0.8213, 0.7895, 0.772], ["O", 0.7577, 0.4805, 0.7179], ["O", 0.6049, 0.3674, 0.8667], ["Be", 0.581, 0.4992, 0.676], ["Be", 0.0695, 0.3405, 0.8904], ["O", 0.787, 0.7375, 0.9172], ["O", 0.0005, 0.0102, 0.9589], ["Be", 0.293, 0.5474, 0.9474], ["B", 0.3182, 0.5466, 0.8919], ["Be", 0.2065, 0.3218, 0.9289], ["Be", 0.8674, 0.6445, 0.8066], ["B", 0.362, 0.2, 0.7414], ["Be", 0.9979, 0.3554, 0.7647], ["O", 0.4967, 0.5337, 0.6511], ["O", 0.5399, 0.04, 0.9579], ["B", 0.2219, 0.8807, 0.9379], ["O", 0.3547, 0.6069, 0.8046], ["O", 0.1177, 0.0555, 0.8529], ["O", 0.7399, 0.8171, 0.9619], ["O", 0.3527, 0.5653, 0.7556], ["B", 0.942, 0.6851, 0.8555], ["N", 0.7559, 0.4744, 0.8145], ["B", 0.6739, 0.3639, 0.6998], ["B", 0.2059, 0.8249, 0.8547], ["O", 0.9899, 0.9816, 0.739], ["Be", 0.331, 0.5544, 0.7202], ["Be", 0.4864, 0.1497, 0.7764], ["O", 0.7021, 0.3371, 0.6421], ["O", 0.6524, 0.6632, 0.7346], ["O", 0.9789, 0.1756, 0.8877], ["Be", 0.0627, 0.0136, 0.7082], ["Be", 0.3356, 0.9975, 0.7197], ["Be", 0.0664, 0.5207, 0.7072], ["Be", 0.4254, 0.5264, 0.782], ["O", 0.8577, 0.027, 0.7808], ["O", 0.0362, 0.6402, 0.6911], ["O", 0.531, 0.0638, 0.6495], ["B", 0.8393, 0.3148, 0.9095], ["O", 0.0647, 0.0112, 0.6438], ["Be", 0.064, 0.7927, 0.9025], ["Be", 0.3368, 0.0182, 0.8176], ["Be", 0.6263, 0.3573, 0.8991], ["N", 0.8181, 0.1621, 0.6518], ["O", 0.2926, 0.8261, 0.9234], ["Be", 0.5039, 0.5829, 0.8515], ["Be", 0.892, 0.468, 0.7958], ["O", 0.9872, 0.6542, 0.9173], ["B", 0.4354, 0.985, 0.6714], ["B", 0.5408, 0.3814, 0.9493], ["B", 0.6729, 0.3893, 0.7917], ["O", 0.2326, 0.398, 0.8963], ["Be", 0.292, 0.4235, 0.8233], ["O", 0.2134, 0.8949, 0.7984], ["O", 0.2355, 0.7269, 0.8457], ["B", 0.855, 0.1112, 0.9046], ["Be", 0.7634, 0.9837, 0.6642], ["Be", 0.7636, 0.6289, 0.7171], ["N", 0.3387, 0.6274, 0.9166], ["N", 0.9732, 0.5062, 0.6463], ["Be", 0.6917, 0.2036, 0.6597], ["Be", 0.9964, 0.0979, 0.8593], ["O", 0.8717, 0.9047, 0.8665], ["B", 0.041, 0.6395, 0.6612], ["Be", 0.927, 0.5218, 0.8972], ["Be", 0.2677, 0.6055, 0.8399], ["N", 0.301, 0.5908, 0.6546], ["O", 0.2135, 0.8497, 0.7257], ["O", 0.2273, 0.1943, 0.9294], ["O", 0.3919, 0.8521, 0.6757], ["O", 0.9557, 0.1684, 0.8326], ["O", 0.463, 0.6461, 0.6937], ["N", 0.8541, 0.1425, 0.7271], ["Be", 0.7575, 0.7235, 0.6572], ["N", 0.1638, 0.3934, 0.9547], ["B", 0.2358, 0.2799, 0.711], ["O", 0.7013, 0.6527, 0.6867], ["B", 0.7755, 0.0244, 0.713], ["O", 0.0251, 0.3822, 0.6878], ["B", 0.9166, 0.8411, 0.7468], ["O", 0.4648, 0.0321, 0.7967], ["O", 0.9787, 0.5036, 0.9611], ["Be", 0.2462, 0.7396, 0.7366], ["O", 0.0695, 0.2657, 0.7618], ["Be", 0.6821, 0.0941, 0.9442], ["Be", 0.4531, 0.3122, 0.8568], ["N", 0.2932, 0.2699, 0.7385], ["N", 0.0714, 0.7939, 0.8679], ["Be", 0.9243, 0.5961, 0.9464], ["O", 0.9637, 0.3755, 0.7963], ["O", 0.2956, 0.9713, 0.8517], ["O", 0.1507, 0.2967, 0.6479], ["N", 0.8899, 0.7467, 0.8343], ["Be", 0.6328, 0.7368, 0.704], ["Be", 0.1723, 0.1676, 0.6576], ["O", 0.7347, 0.2792, 0.6946], ["O", 0.4288, 0.4241, 0.8386], ["O", 0.2589, 0.4064, 0.7017], ["O", 0.835, 0.6599, 0.9614], ["B", 0.2633, 0.097, 0.8539], ["B", 0.7837, 0.7363, 0.9461], ["Be", 0.0244, 0.3263, 0.8215], ["Be", 0.0778, 0.8967, 0.6596], ["Be", 0.0432, 0.434, 0.9409], ["B", 0.8168, 0.8925, 0.7895], ["O", 0.1994, 0.88, 0.9659], ["O", 0.7428, 0.8488, 0.645], ["O", 0.3292, 0.6929, 0.9624], ["O", 0.1571, 0.1619, 0.6945], ["Be", 0.8326, 0.4452, 0.7418], ["O", 0.9847, 0.6328, 0.7899], ["Be", 0.9455, 0.1132, 0.7518], ["N", 0.2752, 0.734, 0.7709], ["Be", 0.7345, 0.4571, 0.8483], ["Be", 0.1202, 0.0423, 0.9372], ["O", 0.2373, 0.6269, 0.7134]]}, "structure_after_r2scan": {"lattice_angstrom": [[9.567, 5.524, 0.0], [-9.567, 5.524, 0.0], [0.0, 0.0, 46.165]], "sites_fractional": [["Ga", 0.996, 0.4995, 0.606], ["Ga", 0.1569, 0.8232, 0.6069], ["Ga", 0.0021, 0.0012, 0.606], ["Ga", 0.1611, 0.3284, 0.6083], ["Ga", 0.3226, 0.6525, 0.6131], ["Ga", 0.3291, 0.1682, 0.6092], ["Ga", 0.4945, 0.4993, 0.6083], ["Ga", 0.6725, 0.8355, 0.6074], ["Ga", 0.4999, 0.0019, 0.6094], ["Ga", 0.6634, 0.327, 0.6033], ["Ga", 0.8271, 0.6624, 0.6028], ["Ga", 0.8292, 0.1637, 0.6107], ["N", 0.1687, 0.6645, 0.5942], ["N", 0.3277, 0.9963, 0.5965], ["N", 0.1674, 0.1682, 0.5925], ["N", 0.3288, 0.496, 0.5946], ["N", 0.4953, 0.8285, 0.5982], ["N", 0.4967, 0.334, 0.5944], ["N", 0.6586, 0.6638, 0.5929], ["N", 0.8358, 0.0032, 0.5934], ["N", 0.6624, 0.1589, 0.5925], ["N", 0.8299, 0.4975, 0.5907], ["N", 0.996, 0.8304, 0.5925], ["N", 0.9959, 0.3312, 0.5943], ["Ga", 0.168, 0.6662, 0.5518], ["Ga", 0.3331, 0.0001, 0.5526], ["Ga", 0.1673, 0.1678, 0.5513], ["Ga", 0.3323, 0.4995, 0.5523], ["Ga", 0.4984, 0.8321, 0.5534], ["Ga", 0.4988, 0.3338, 0.5517], ["Ga", 0.6645, 0.6661, 0.551], ["Ga", 0.8341, 0.0016, 0.5516], ["Ga", 0.6669, 0.1647, 0.5511], ["Ga", 0.8336, 0.4996, 0.5498], ["Ga", 0.0001, 0.8339, 0.5507], ["Ga", 0.9991, 0.332, 0.5522], ["N", 0.0, 0.5, 0.5376], ["N", 0.1667, 0.8333, 0.5376], ["N", 0.0, 0.0, 0.5376], ["N", 0.1667, 0.3333, 0.5376], ["N", 0.3333, 0.6667, 0.5376], ["N", 0.3333, 0.1667, 0.5376], ["N", 0.5, 0.5, 0.5376], ["N", 0.6667, 0.8333, 0.5376], ["N", 0.5, 0.0, 0.5376], ["N", 0.6667, 0.3333, 0.5376], ["N", 0.8333, 0.6667, 0.5376], ["N", 0.8333, 0.1667, 0.5376], ["Ga", 0.0, 0.5, 0.4952], ["Ga", 0.1667, 0.8333, 0.4952], ["Ga", 0.0, 0.0, 0.4952], ["Ga", 0.1667, 0.3333, 0.4952], ["Ga", 0.3333, 0.6667, 0.4952], ["Ga", 0.3333, 0.1667, 0.4952], ["Ga", 0.5, 0.5, 0.4952], ["Ga", 0.6667, 0.8333, 0.4952], ["Ga", 0.5, 0.0, 0.4952], ["Ga", 0.6667, 0.3333, 0.4952], ["Ga", 0.8333, 0.6667, 0.4952], ["Ga", 0.8333, 0.1667, 0.4952], ["N", 0.1667, 0.6667, 0.4814], ["N", 0.3333, 1.0, 0.4814], ["N", 0.1667, 0.1667, 0.4814], ["N", 0.3333, 0.5, 0.4814], ["N", 0.5, 0.8333, 0.4814], ["N", 0.5, 0.3333, 0.4814], ["N", 0.6667, 0.6667, 0.4814], ["N", 0.8333, 1.0, 0.4814], ["N", 0.6667, 0.1667, 0.4814], ["N", 0.8333, 0.5, 0.4814], ["N", 0.0, 0.8333, 0.4814], ["N", 1.0, 0.3333, 0.4814], ["Ga", 0.1667, 0.6667, 0.439], ["Ga", 0.3333, 1.0, 0.439], ["Ga", 0.1667, 0.1667, 0.439], ["Ga", 0.3333, 0.5, 0.439], ["Ga", 0.5, 0.8333, 0.439], ["Ga", 0.5, 0.3333, 0.439], ["Ga", 0.6667, 0.6667, 0.439], ["Ga", 0.8333, 1.0, 0.439], ["Ga", 0.6667, 0.1667, 0.439], ["Ga", 0.8333, 0.5, 0.439], ["Ga", 0.0, 0.8333, 0.439], ["Ga", 1.0, 0.3333, 0.439], ["N", 0.0, 0.5, 0.4251], ["N", 0.1667, 0.8333, 0.4251], ["N", 0.0, 0.0, 0.4251], ["N", 0.1667, 0.3333, 0.4251], ["N", 0.3333, 0.6667, 0.4251], ["N", 0.3333, 0.1667, 0.4251], ["N", 0.5, 0.5, 0.4251], ["N", 0.6667, 0.8333, 0.4251], ["N", 0.5, 0.0, 0.4251], ["N", 0.6667, 0.3333, 0.4251], ["N", 0.8333, 0.6667, 0.4251], ["N", 0.8333, 0.1667, 0.4251], ["Ga", 0.0, 0.5, 0.3827], ["Ga", 0.1667, 0.8333, 0.3827], ["Ga", 0.0, 0.0, 0.3827], ["Ga", 0.1667, 0.3333, 0.3827], ["Ga", 0.3333, 0.6667, 0.3827], ["Ga", 0.3333, 0.1667, 0.3827], ["Ga", 0.5, 0.5, 0.3827], ["Ga", 0.6667, 0.8333, 0.3827], ["Ga", 0.5, 0.0, 0.3827], ["Ga", 0.6667, 0.3333, 0.3827], ["Ga", 0.8333, 0.6667, 0.3827], ["Ga", 0.8333, 0.1667, 0.3827], ["N", 0.1667, 0.6667, 0.3689], ["N", 0.3333, 1.0, 0.3689], ["N", 0.1667, 0.1667, 0.3689], ["N", 0.3333, 0.5, 0.3689], ["N", 0.5, 0.8333, 0.3689], ["N", 0.5, 0.3333, 0.3689], ["N", 0.6667, 0.6667, 0.3689], ["N", 0.8333, 1.0, 0.3689], ["N", 0.6667, 0.1667, 0.3689], ["N", 0.8333, 0.5, 0.3689], ["N", 0.0, 0.8333, 0.3689], ["N", 1.0, 0.3333, 0.3689], ["H", 0.3333, 1.0, 0.3468], ["H", 0.1667, 0.1667, 0.3468], ["H", 0.3333, 0.5, 0.3468], ["H", 0.5, 0.8333, 0.3468], ["H", 0.6667, 0.6667, 0.3468], ["H", 0.6667, 0.1667, 0.3468], ["H", 0.8333, 0.5, 0.3468], ["H", 0.0, 0.8333, 0.3468], ["H", 1.0, 0.3333, 0.3468], ["Ga", 0.9976, 0.5002, 0.0002], ["Ga", 0.1732, 0.8384, 0.0029], ["Ga", 0.0048, 0.0028, 0.9988], ["Ga", 0.1661, 0.3463, 0.9938], ["Ga", 0.3385, 0.6784, 0.002], ["Ga", 0.3347, 0.1663, 0.0071], ["Ga", 0.4977, 0.4963, 0.0], ["Ga", 0.6768, 0.8331, 1.0], ["Ga", 0.5115, 0.0096, 0.9958], ["Ga", 0.6653, 0.3364, 0.0004], ["Ga", 0.8336, 0.6675, 0.0019], ["Ga", 0.8322, 0.1603, 0.0007], ["N", 0.1662, 0.6678, 0.0145], ["N", 0.3441, 0.0041, 0.0152], ["N", 0.1697, 0.1759, 0.0115], ["N", 0.3341, 0.5052, 0.0125], ["N", 0.5114, 0.8419, 0.0126], ["N", 0.4988, 0.3337, 0.0159], ["N", 0.6643, 0.662, 0.0143], ["N", 0.8396, 0.9976, 0.0153], ["N", 0.6718, 0.1737, 0.0138], ["N", 0.8331, 0.5017, 0.0145], ["N", 0.0027, 0.8362, 0.014], ["N", 0.9997, 0.3331, 0.0127], ["Ga", 0.166, 0.6659, 0.0566], ["Ga", 0.3361, 0.9998, 0.0572], ["Ga", 0.1649, 0.1685, 0.0557], ["Ga", 0.3327, 0.4997, 0.0552], ["Ga", 0.5027, 0.8359, 0.0555], ["Ga", 0.5015, 0.3349, 0.0575], ["Ga", 0.6659, 0.6661, 0.0563], ["Ga", 0.8339, 0.9995, 0.0566], ["Ga", 0.667, 0.1673, 0.0556], ["Ga", 0.8334, 0.4998, 0.0564], ["Ga", 0.9998, 0.8341, 0.0563], ["Ga", 0.0001, 0.3329, 0.0552], ["N", 0.0, 0.5, 0.0701], ["N", 0.1667, 0.8333, 0.0701], ["N", 0.0, 0.0, 0.0701], ["N", 0.1667, 0.3333, 0.0701], ["N", 0.3333, 0.6667, 0.0701], ["N", 0.3333, 0.1667, 0.0701], ["N", 0.5, 0.5, 0.0701], ["N", 0.6667, 0.8333, 0.0701], ["N", 0.5, 0.0, 0.0701], ["N", 0.6667, 0.3333, 0.0701], ["N", 0.8333, 0.6667, 0.0701], ["N", 0.8333, 0.1667, 0.0701], ["Ga", 0.0, 0.5, 0.1125], ["Ga", 0.1667, 0.8333, 0.1125], ["Ga", 0.0, 0.0, 0.1125], ["Ga", 0.1667, 0.3333, 0.1125], ["Ga", 0.3333, 0.6667, 0.1125], ["Ga", 0.3333, 0.1667, 0.1125], ["Ga", 0.5, 0.5, 0.1125], ["Ga", 0.6667, 0.8333, 0.1125], ["Ga", 0.5, 0.0, 0.1125], ["Ga", 0.6667, 0.3333, 0.1125], ["Ga", 0.8333, 0.6667, 0.1125], ["Ga", 0.8333, 0.1667, 0.1125], ["N", 0.1667, 0.6667, 0.1264], ["N", 0.3333, 1.0, 0.1264], ["N", 0.1667, 0.1667, 0.1264], ["N", 0.3333, 0.5, 0.1264], ["N", 0.5, 0.8333, 0.1264], ["N", 0.5, 0.3333, 0.1264], ["N", 0.6667, 0.6667, 0.1264], ["N", 0.8333, 1.0, 0.1264], ["N", 0.6667, 0.1667, 0.1264], ["N", 0.8333, 0.5, 0.1264], ["N", 0.0, 0.8333, 0.1264], ["N", 1.0, 0.3333, 0.1264], ["Ga", 0.1667, 0.6667, 0.1688], ["Ga", 0.3333, 1.0, 0.1688], ["Ga", 0.1667, 0.1667, 0.1688], ["Ga", 0.3333, 0.5, 0.1688], ["Ga", 0.5, 0.8333, 0.1688], ["Ga", 0.5, 0.3333, 0.1688], ["Ga", 0.6667, 0.6667, 0.1688], ["Ga", 0.8333, 1.0, 0.1688], ["Ga", 0.6667, 0.1667, 0.1688], ["Ga", 0.8333, 0.5, 0.1688], ["Ga", 0.0, 0.8333, 0.1688], ["Ga", 1.0, 0.3333, 0.1688], ["N", 0.0, 0.5, 0.1826], ["N", 0.1667, 0.8333, 0.1826], ["N", 0.0, 0.0, 0.1826], ["N", 0.1667, 0.3333, 0.1826], ["N", 0.3333, 0.6667, 0.1826], ["N", 0.3333, 0.1667, 0.1826], ["N", 0.5, 0.5, 0.1826], ["N", 0.6667, 0.8333, 0.1826], ["N", 0.5, 0.0, 0.1826], ["N", 0.6667, 0.3333, 0.1826], ["N", 0.8333, 0.6667, 0.1826], ["N", 0.8333, 0.1667, 0.1826], ["Ga", 0.0, 0.5, 0.225], ["Ga", 0.1667, 0.8333, 0.225], ["Ga", 0.0, 0.0, 0.225], ["Ga", 0.1667, 0.3333, 0.225], ["Ga", 0.3333, 0.6667, 0.225], ["Ga", 0.3333, 0.1667, 0.225], ["Ga", 0.5, 0.5, 0.225], ["Ga", 0.6667, 0.8333, 0.225], ["Ga", 0.5, 0.0, 0.225], ["Ga", 0.6667, 0.3333, 0.225], ["Ga", 0.8333, 0.6667, 0.225], ["Ga", 0.8333, 0.1667, 0.225], ["N", 0.1667, 0.6667, 0.2389], ["N", 0.3333, 1.0, 0.2389], ["N", 0.1667, 0.1667, 0.2389], ["N", 0.3333, 0.5, 0.2389], ["N", 0.5, 0.8333, 0.2389], ["N", 0.5, 0.3333, 0.2389], ["N", 0.6667, 0.6667, 0.2389], ["N", 0.8333, 1.0, 0.2389], ["N", 0.6667, 0.1667, 0.2389], ["N", 0.8333, 0.5, 0.2389], ["N", 0.0, 0.8333, 0.2389], ["N", 1.0, 0.3333, 0.2389], ["H", 0.3333, 1.0, 0.261], ["H", 0.1667, 0.1667, 0.261], ["H", 0.3333, 0.5, 0.261], ["H", 0.5, 0.8333, 0.261], ["H", 0.6667, 0.6667, 0.261], ["H", 0.6667, 0.1667, 0.261], ["H", 0.8333, 0.5, 0.261], ["H", 0.0, 0.8333, 0.261], ["H", 1.0, 0.3333, 0.261], ["O", 0.5221, 0.3076, 0.789], ["O", 0.15, 0.937, 0.9202], ["Be", 0.0058, 0.8997, 0.8527], ["Be", 0.3224, 0.7014, 0.6824], ["O", 0.0964, 0.7754, 0.647], ["Be", 0.1646, 0.4053, 0.6723], ["O", 0.7714, 0.8892, 0.8183], ["Be", 0.049, 0.782, 0.7098], ["O", 0.7697, 0.3988, 0.9096], ["B", 0.3281, 0.7354, 0.9324], ["Be", 0.8105, 0.4903, 0.6463], ["O", 0.305, 0.367, 0.7937], ["O", 0.7987, 0.0921, 0.9638], ["B", 0.3107, 0.6469, 0.7771], ["N", 0.407, 0.1192, 0.7439], ["B", 0.6609, 0.6784, 0.7639], ["O", 0.955, 0.4291, 0.7358], ["N", 0.546, 0.3536, 0.6865], ["O", 0.3236, 0.1971, 0.6483], ["O", 0.1572, 0.4314, 0.8371], ["O", 0.9076, 0.7407, 0.7305], ["Be", 0.852, 0.0589, 0.8139], ["O", 0.7975, 0.6266, 0.6424], ["O", 0.3393, 0.1741, 0.8266], ["Be", 0.3471, 0.2321, 0.9085], ["O", 0.7487, 0.383, 0.7696], ["N", 0.7018, 0.9094, 0.6973], ["O", 0.4822, 0.4561, 0.9608], ["Be", 0.4257, 0.2117, 0.673], ["B", 0.7765, 0.7937, 0.8425], ["Be", 0.405, 0.3153, 0.8086], ["O", 0.6481, 0.6993, 0.8536], ["O", 0.6314, 0.3533, 0.9624], ["O", 0.8223, 0.9874, 0.9157], ["O", 0.3364, 0.1964, 0.8766], ["Be", 0.2127, 0.3066, 0.7658], ["B", 0.4144, 0.5891, 0.6647], ["N", 0.7719, 0.1748, 0.9131], ["O", 0.5012, 0.3323, 0.9202], ["O", 0.3741, 0.607, 0.8643], ["Be", 0.1271, 0.7483, 0.7878], ["Be", 0.8762, 0.2876, 0.7116], ["O", 0.57, 0.6059, 0.7847], ["Be", 0.806, 0.864, 0.8972], ["O", 0.8757, 0.5544, 0.8644], ["O", 0.0438, 0.8956, 0.6907], ["Be", 0.3309, 0.9, 0.784], ["O", 0.383, 0.0597, 0.6876], ["Be", 0.8437, 0.9883, 0.9501], ["Be", 0.926, 0.3374, 0.6601], ["N", 0.9886, 0.4164, 0.905], ["N", 0.8045, 0.7958, 0.7704], ["O", 0.7485, 0.48, 0.718], ["O", 0.6004, 0.3695, 0.8666], ["Be", 0.5716, 0.5002, 0.6764], ["Be", 0.0687, 0.3479, 0.8883], ["O", 0.7857, 0.7433, 0.9167], ["O", 0.999, 0.0141, 0.9587], ["Be", 0.2929, 0.5525, 0.9468], ["B", 0.3162, 0.5538, 0.8911], ["Be", 0.203, 0.3265, 0.9277], ["Be", 0.8604, 0.6439, 0.8071], ["B", 0.3555, 0.2029, 0.7414], ["Be", 0.9913, 0.358, 0.7645], ["O", 0.4905, 0.5348, 0.6508], ["O", 0.5397, 0.0399, 0.9578], ["B", 0.2199, 0.8874, 0.9378], ["O", 0.3435, 0.618, 0.8044], ["O", 0.1132, 0.0604, 0.8521], ["O", 0.7382, 0.8206, 0.9616], ["O", 0.3382, 0.5673, 0.7559], ["B", 0.9371, 0.6901, 0.8552], ["N", 0.7476, 0.4756, 0.8143], ["B", 0.666, 0.3644, 0.6997], ["B", 0.1998, 0.83, 0.8539], ["O", 0.9813, 0.986, 0.7385], ["Be", 0.3196, 0.555, 0.7206], ["Be", 0.4808, 0.1547, 0.7756], ["O", 0.6994, 0.3376, 0.6419], ["O", 0.6353, 0.6563, 0.7347], ["O", 0.9789, 0.182, 0.8878], ["Be", 0.0534, 0.0161, 0.7079], ["Be", 0.3252, 0.9994, 0.7191], ["Be", 0.057, 0.5212, 0.707], ["Be", 0.4113, 0.534, 0.7833], ["O", 0.8529, 0.0343, 0.7809], ["O", 0.0247, 0.6402, 0.691], ["O", 0.5248, 0.0652, 0.6492], ["B", 0.8383, 0.3212, 0.9091], ["O", 0.0612, 0.0132, 0.6436], ["Be", 0.0621, 0.7972, 0.9021], ["Be", 0.3281, 0.0234, 0.8165], ["Be", 0.6239, 0.36, 0.8987], ["N", 0.8119, 0.1612, 0.6518], ["O", 0.2878, 0.8286, 0.9241], ["Be", 0.4997, 0.589, 0.8511], ["Be", 0.8849, 0.4702, 0.7953], ["O", 0.9851, 0.6585, 0.9168], ["B", 0.4281, 0.9855, 0.671], ["B", 0.5397, 0.3818, 0.949], ["B", 0.6657, 0.3913, 0.7913], ["O", 0.2312, 0.4049, 0.8957], ["Be", 0.2799, 0.4145, 0.8255], ["O", 0.2023, 0.9009, 0.7976], ["O", 0.2283, 0.7321, 0.8443], ["B", 0.8561, 0.118, 0.9047], ["Be", 0.7567, 0.9826, 0.6647], ["Be", 0.7506, 0.627, 0.7177], ["N", 0.3377, 0.6333, 0.9163], ["N", 0.9686, 0.5079, 0.6463], ["Be", 0.686, 0.2042, 0.6599], ["Be", 0.9902, 0.0999, 0.8591], ["O", 0.8683, 0.9132, 0.8661], ["B", 0.0352, 0.641, 0.6613], ["Be", 0.9253, 0.5274, 0.8962], ["Be", 0.2651, 0.6143, 0.8381], ["N", 0.2945, 0.5918, 0.654], ["O", 0.2023, 0.8517, 0.7244], ["O", 0.2253, 0.1997, 0.9291], ["O", 0.3857, 0.8526, 0.675], ["O", 0.95, 0.1726, 0.8328], ["O", 0.4539, 0.6462, 0.6932], ["N", 0.8439, 0.1435, 0.7272], ["Be", 0.7512, 0.7234, 0.6578], ["N", 0.1629, 0.3988, 0.954], ["B", 0.2305, 0.2824, 0.7113], ["O", 0.6923, 0.6526, 0.687], ["B", 0.7644, 0.0243, 0.7135], ["O", 0.0169, 0.3824, 0.6877], ["B", 0.9029, 0.8451, 0.746], ["O", 0.4542, 0.0365, 0.796], ["O", 0.9776, 0.5078, 0.9606], ["Be", 0.2359, 0.7426, 0.7355], ["O", 0.0631, 0.2695, 0.7611], ["Be", 0.683, 0.099, 0.9439], ["Be", 0.4491, 0.3159, 0.8565], ["N", 0.2878, 0.2745, 0.7388], ["N", 0.0662, 0.7992, 0.8676], ["Be", 0.9201, 0.5976, 0.9455], ["O", 0.9601, 0.3807, 0.7962], ["O", 0.2894, 0.9764, 0.8508], ["O", 0.1452, 0.2972, 0.6478], ["N", 0.8845, 0.7511, 0.8339], ["Be", 0.6224, 0.736, 0.7042], ["Be", 0.1683, 0.1694, 0.6576], ["O", 0.7274, 0.2795, 0.6942], ["O", 0.4231, 0.4284, 0.8393], ["O", 0.2497, 0.4075, 0.702], ["O", 0.833, 0.6628, 0.9609], ["B", 0.2582, 0.1007, 0.8533], ["B", 0.782, 0.7402, 0.9455], ["Be", 0.0183, 0.33, 0.8216], ["Be", 0.071, 0.8973, 0.6596], ["Be", 0.0425, 0.4398, 0.9397], ["B", 0.8063, 0.8978, 0.789], ["O", 0.2038, 0.8982, 0.966], ["O", 0.737, 0.8485, 0.6452], ["O", 0.3322, 0.6973, 0.9623], ["O", 0.1548, 0.1638, 0.6944], ["Be", 0.8239, 0.4449, 0.7417], ["O", 0.9755, 0.6353, 0.7893], ["Be", 0.939, 0.1162, 0.7514], ["N", 0.2649, 0.7413, 0.7697], ["Be", 0.729, 0.4606, 0.8482], ["Be", 0.1182, 0.0472, 0.9368], ["O", 0.2282, 0.6285, 0.7127]]}, "definitions": "The barrier for holes is the channel's valence edge less the insulator's, and that for electrons is the insulator's conduction edge less the channel's. By our own rule, the glass's valence edge passes over one filled level for every 20 anions, which in oxides usually puts it 0.2 to 0.7 eV under the highest, and with nitrogen can put it further. Its conduction edge passes over up to as many empty levels that are spread over fewer than ten atoms.", "run_times": ["r²SCAN and HSE06 on the channel's crystal (4 atoms): 11 s on 16 vCPUs (Intel Xeon).", "melt, quench and vibrations of the glass with PET-MAD, 6 runs (151 atoms): 2,880 to 4,145 s each on 4 vCPUs (AMD EPYC).", "r²SCAN relaxation of the glass in the DFT code, 6 runs (151 atoms): 141 to 444 s each on 16 vCPUs (Intel Xeon).", "levels of the glass in the DFT code, once with HSE06 and twice with dielectric-dependent PBE0, 6 runs (151 atoms): 191 to 449 s each on 16 vCPUs (Intel Xeon).", "melt and quench of the insulator on the channel with PET-MAD, 10 runs (334 atoms): 776 to 3,225 s each on 16 vCPUs (AMD EPYC, Intel Xeon).", "r²SCAN relaxation of the stack in the DFT code, 10 runs (424 atoms): 281 to 1,135 s each on 16 vCPUs (Intel Xeon)."]}